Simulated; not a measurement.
{"formula": "K2HgPo", "space_group": "Fm-3m", "property": "effective masses", "method": {"name": "r²SCAN+rVV10 without spin–orbit coupling or phonons, as the bare bands' conductivity masses, averaged over each edge's carriers at 300 K", "program": "The DFT code and BoltzTraP2 26.3.1", "known_error": "Without spin–orbit coupling, masses in compounds of Tl, Pb, Bi, Po or At can be far off, and in our tests on two lead chalcogenides were about four times the measured ones or more."}, "notes": ["The distance to the next band is the least at one k-point, among the states within 0.1 eV of the edge.", "Spin–orbit coupling on its heavy atoms can change the masses markedly.", "The remaining notes are on the crystal's structure and ground state.", "Nearly all the compounds of Po from which the hull is built are copies of like elements' compounds, so a missing competing phase is likelier than usual.", "Without spin–orbit coupling, the gap in r²SCAN+rVV10 of a compound of Pb, Bi or Po can be far wider than the real one, as it is in PbTe and Bi₂Te₃.", "With spin–orbit coupling a gap in r²SCAN+rVV10 is usually too narrow, so it needn't be nearer the real one than the gap without."], "structure": {"cell": {"a": 8.321}, "sites": [["K", "8c", 0.25, 0.25, 0.25], ["Hg", "4a", 0, 0, 0], ["Po", "4b", 0.5, 0.5, 0.5]], "relaxed_in": "r²SCAN+rVV10", "starting_structure": "a guess, made by putting other elements into another crystal's structure, with its cell estimated from like compounds, by learned potentials and a fit to DFT's volumes"}, "values": {"electron_mass_mₑ": 0.34, "electron_density_of_states_mass_mₑ": 0.87, "effective_density_of_conduction_states_at_300_K_per_cm3": 2e+19, "conduction_bottom_at": "L", "distance_to_the_next_conduction_band_eV": 0.67, "hole_mass_mₑ": 0.63, "hole_density_of_states_mass_mₑ": 1.9, "effective_density_of_valence_states_at_300_K_per_cm3": 6.8e+19, "valence_top_at": "L", "distance_to_the_next_valence_band_eV": 0.42}, "ground_state": {"method": "r²SCAN+rVV10", "program": "dft", "energy_above_hull_meV_per_atom": 0, "magnetic_order": "none"}, "run_times": {"this_property": ["r²SCAN+rVV10 single point with band energies, 4 runs (4 atoms, 4×4×4 k-mesh): from 7 s (bands at 20 k-points) to 21 s (bands at 254 k-points) on 4 vCPUs (Intel Xeon), summing to 53 s.", "r²SCAN+rVV10 single point with band energies, 2 runs (4 atoms, 4×4×4 k-mesh, bands at 320 k-points): 7 to 10 s each on 16 vCPUs (Intel Xeon).", "BoltzTraP2, band interpolation and Boltzmann transport (4 atoms, 2 bands, 418 irreducible k-points): 19 s on 4 vCPUs (Intel Xeon).", "Together these used 9.3 vCPU-minutes."]}}